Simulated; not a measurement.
{"formula": "MgSiP2", "space_group": "I-42d", "property": "relaxed structure and ground state", "method": {"name": "r²SCAN", "program": "ABINIT 10.8.3", "in_general": "The crystal is relaxed with density functional theory in ABINIT, a plane-wave PAW code, using r²SCAN, a meta-GGA functional, with spin. DFT starts from a learned potential's guess (PET-MAD or PET-OMat) where that lies near the starting structure, and from the starting structure too where the guess goes far. A few collinear magnetic orders are tried wherever a moment survives, and the relaxation keeps the starting symmetry unless such an order lowers it. All this is at 0 K, for perfectly ordered crystals, without zero-point energy, spin–orbit coupling, a Hubbard U or long-range dispersion forces. ABINIT's PAW files are the JTH set, which was made with PBE."}, "structure": {"cell": {"a": 5.725, "c": 10.178}, "sites": [["Mg", "4a", 0, 0, 0], ["Si", "4b", 0, 0, 0.5], ["P", "8d", 0.2931, 0.25, 0.125]], "relaxed_in": "r²SCAN", "starting_structure": "a calculated one from the Open Quantum Materials Database", "before_relaxation": {"space_group": "I-42d", "cell": {"a": 5.737, "c": 10.253}, "sites": [["Mg", "4a", 0, 0, 0], ["Si", "4b", 0, 0, 0.5], ["P", "8d", 0.2911, 0.25, 0.125]]}}, "values": {"volume_Å3_per_atom": 20.85, "density_g_per_cm3": 2.28, "formation_energy_eV_per_atom": -0.533, "band_gap_eV": 1.63, "least_direct_gap_eV": 1.63, "magnetic_order": "none"}, "notes_on_the_results": {"notes": ["Relaxed MgSiP₂: space group I-42d, 8 atoms in the primitive cell, 20.85 Å³ per atom, 2.28 g/cm³", "Neighbours: Mg has 4 P at 2.55 Å [MgP₄ tetrahedron, angles 104 to 120°]. Si has 4 P at 2.25 Å [SiP₄ tetrahedron]. P has 2 Si at 2.25 Å (117° apart) and 2 Mg at 2.55 Å. The shortest Mg–Mg distance is 3.83 Å, Mg–Si 3.83 Å and Si–Si 3.83 Å.", "Formation energy: −0.533 eV per atom, from hcp Mg (space group P6_3/mmc), Si (space group Fd-3m) and black P (space group Cmce; measured enthalpies start from red P or else from white P, which lies higher).", "Magnetism: no moments survive from a start with parallel spins.", "Band gap (r²SCAN): 1.63 eV, direct, at Γ."]}, "run_times": {"this_calculation": ["ABINIT, r²SCAN single point, 2 runs (8 atoms): 85 s (147 k-points) and 87 s (32 k-points, spin-polarised, light settings) on 16 vCPUs (AMD EPYC).", "The learned potential PET-OMat, finite-difference Hessian to precondition DFT's relaxation (8 atoms): 11 s on 4 vCPUs (AMD EPYC).", "ABINIT, r²SCAN relaxation (8 atoms, 32 k-points, 3 steps): 2.9 min on 16 vCPUs (AMD EPYC).", "ABINIT, r²SCAN single point with band energies (8 atoms, 75 k-points, bands at 62 k-points): 2.5 min on 16 vCPUs (AMD EPYC).", "Together these used 2.2 vCPU-hours."]}}